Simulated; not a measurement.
{"step": "CNH2* → NH2* + C*", "face": "Mo(321)", "about": "Part of a network of reactions for the thermal atomic layer deposition of Mo on itself. The slab was cut from the crystal at rev-vdW-DF2's lattice (a = 3.149 Å), and is 8.2 Å thick, with its lowest 45% of atoms held. It has narrow (110) terraces, between close-packed steps. In rev-vdW-DF2's tests of this slab with Cl, CO and an adatom, a finer k-mesh than the energies' moved an energy of adsorption by up to 0.02 eV (0.9%), a wider cell (where the site was the same) by 0.010 eV (0.5%), and more held layers by 0.007 eV (0.4%), where the percentages are of those energies' mean size.", "method": "Plane-wave PAW DFT in our DFT code. rev-vdW-DF2 made the structures and vibrations, from starts that learned potentials proposed, and r²SCAN+rVV10, optB88-vdW and RPBE are single points on those structures. optB88-vdW is close kin to rev-vdW-DF2, so their agreement shows little, and RPBE has no dispersion, so it binds large fragments too weakly. A star marks what is adsorbed. Each fragment is alone in its cell on a clean face, where a film that grows is crowded and rough. Energies are electronic, with no zero-point energy unless they say so. The slab is Mo66, with its lowest 30 atoms held, in a cell of 1.11 nm² by 25 Å, with a dipole correction. Its k-mesh is 2×2 shifted for structures and 3×3 for energies, which are extrapolated from a Gaussian smearing of 0.2 eV. Each energy had a search for lower electronic states. rev-vdW-DF2's also tested for a magnet, and the other methods have spin only where it found one. Wavenumbers are with the slab held still, so by the reduced mass the stretch of a bond to one of its atoms is too low, by up to about half where that atom is much the lighter. Reactants and products are each at their lowest found, and apart, from runs that aren't among those timed here. Atoms count as bonded within 1.22 times the sum of their covalent radii plus 0.1 Å, and hollows of different stacking aren't told apart.", "search": "The learned potential PET-MAD began 18 scans and 40 guesses with the bonds half made, and refined the lowest, which it also tried at 24 other places. Another learned potential climbed from 32 copies of the lowest tops. DFT tried 3 of the lowest paths, and a lower one may exist. Moves between sites and conformers are taken to be faster than the step. One calculator jumped between all these structures, which is the likely cause of any warning on its trajectory's energy.", "known_errors": ["Against 15 barriers of small molecules on Ru, Rh, Ir and NiAl, derived from measurements (three are those of functionals that match molecular beams, one of them RPBE), the mean absolute error was 0.41 eV (46% of the mean size) in rev-vdW-DF2, 0.50 (55%) in r²SCAN+rVV10, 0.35 (39%) in optB88-vdW and 0.16 (18%) in RPBE. On average rev-vdW-DF2 put the 7 from the gas 0.56 eV (77%) too low, the 5 splittings on the surface 0.29 eV (31%) too low and the 3 recombinations 0.28 eV (22%) too high. In rev-vdW-DF2, 29 differences between them of over 0.2 eV (0.87 on average) were 58% off, and 86% had the right sign. So rev-vdW-DF2 missed our pass mark (0.2 eV and 25%, with differences under 50% off and 85% right in sign). RPBE met it. Trends between faces are barely tested. No measured case had a halogen, a precursor or a large ligand, or was on Mo or a silicide.", "A random 162 steps were searched again on PET-MAD alone, about three times as hard and from another seed. In rev-vdW-DF2 its top was over 0.1 eV lower (about 14% of a typical barrier) in 24, and that much higher in 11. Only 10 of the lower ones were converged saddles that lead to the products, and those were at most 0.5 eV lower.", "As a test of the program alone, VASP made r²SCAN+rVV10 single points on the same structures for 1099 steps of smaller fragments without spin. Its barriers differed from our DFT code's by a mean 0.004 eV (0.6% of their mean size), and by at most 0.03."], "outcome": "The top is a saddle that was converged on DFT's forces, with a negative curvature along its mode. DFT relaxations from its two sides gave the structures before and after it. Those could stop at 0.05 eV/Å, so either may be a shelf and no true minimum.", "top_above_the_reactants_eV": {"rev-vdW-DF2": 0.86, "r²SCAN+rVV10": 0.9, "optB88-vdW": 0.82, "RPBE": 0.79, "range": "0.11 eV, 13% of their mean size (0.08 eV without RPBE)"}, "reaction_energy_eV": {"rev-vdW-DF2": -1.08, "r²SCAN+rVV10": -1.22, "optB88-vdW": -1.13, "RPBE": -1.16, "range": "0.14 eV, 12% of their mean size (0.14 eV without RPBE)", "signs": "agree"}, "rates": {"about": "By transition-state theory, at kT/h over the highest in free energy of the top and the two sides, with no tunnelling, diffusion or count of equivalent paths. Where two fragments meet, a constant is per site, and is to be multiplied by both coverages. The adsorbate's atoms vibrate harmonically on a rigid slab, with imaginary modes and those under 50 cm⁻¹ raised to that, which understates the entropy of what is loosely bound.", "°C": [200, 300, 400], "forward": {"rev-vdW-DF2_zero_point_change_to_the_top_eV": -0.09, "rev-vdW-DF2_prefactor_over_the_top_at_300_°C_per_s": "1.4e+13", "log10_rate_constant_per_s": {"rev-vdW-DF2": [4.9, 6.4, 7.5], "r²SCAN+rVV10": [4.5, 6.1, 7.2], "optB88-vdW": [5.3, 6.7, 7.8], "RPBE": [5.6, 7.0, 8.0], "range": [1.1, 0.9, 0.8], "range_without_RPBE": [0.8, 0.6, 0.6]}}, "backward": {"rev-vdW-DF2_zero_point_change_to_the_top_eV": -0.03, "rev-vdW-DF2_prefactor_over_the_top_at_300_°C_per_s": "9.2e+12", "log10_rate_constant_per_s": {"rev-vdW-DF2": [-7.4, -3.8, -1.3], "r²SCAN+rVV10": [-9.3, -5.4, -2.6], "optB88-vdW": [-7.6, -4.0, -1.4], "RPBE": [-7.5, -3.9, -1.4], "range": [1.9, 1.6, 1.3], "range_without_RPBE": [1.9, 1.6, 1.3]}}}, "in_rev-vdW-DF2": {"apart": {"CNH2*": "C to 4 Mo; N to 1 Mo", "C*": "C to 4 Mo", "NH2*": "N to 2 Mo"}, "along_the_path": {"before": {"eV_against_the_top_on_the_structures_mesh": -0.88, "parting_C1–N2_Å": 1.45, "bonded": "C to 4 Mo; N to 1 Mo"}, "top": {"eV_against_the_top_on_the_structures_mesh": 0.0, "parting_C1–N2_Å": 2.05, "bonded": "C to 4 Mo; N to 1 Mo"}, "after": {"eV_against_the_top_on_the_structures_mesh": -1.85, "parting_C1–N2_Å": 2.94, "bonded": "C to 4 Mo; N to 2 Mo"}}, "at_the_top": {"bonds_to_the_slab_Å": {"C1–Mo(s)": [2.07, 2.08, 2.15, 2.24], "N2–Mo(s)": [2.07]}, "own_bonds_Å": {"N2–H3": 1.02, "N2–H4": 1.03}, "bader_charge_e": -1.29, "bader_charges_e": {"C1": -1.0, "N2": -1.03, "H3": 0.37, "H4": 0.37}, "work_function_eV": {"clean": 4.45, "with_it": 4.21}, "d_band_centre_of_the_bonded_atoms_when_clean_eV": -0.2, "largest_move_of_a_slab_atom_Å": 0.24, "wavenumbers_cm-1": "391i 109 340 390 449 471 511 591 688 1493 3347 3456", "structure_Å": "C1 0.00 0.00 0.03; N2 -0.76 -0.72 1.79; H3 -1.06 0.22 2.04; H4 -0.02 -1.02 2.43; Mo(s) -1.31 0.66 -1.45; Mo(s) 0.77 -1.31 -1.49; Mo(s) 1.58 1.15 -0.66; Mo(s) -1.20 -1.89 0.14"}}, "run_times": ["a search for a fragment's poses with the learned potential PET-MAD (70 atoms): 93 s on 16 vCPUs (AMD EPYC).", "a search for a step's saddles with the learned potential PET-MAD (70 atoms): 612 s on 16 vCPUs (Intel Xeon).", "rev-vdW-DF2 search for a saddle and its ends in our DFT code, with the learned potential PET-MAD choosing the steps, 2 runs (70 atoms): 380 to 575 s each on 16 vCPUs (AMD EPYC).", "rev-vdW-DF2 relaxation of a slab in our DFT code (66 atoms): 29 s on 16 vCPUs (AMD EPYC).", "rev-vdW-DF2 single point on a slab in our DFT code, with a search for lower electronic states, 3 runs (66 to 70 atoms): 16 to 310 s each on 16 vCPUs (AMD EPYC).", "r²SCAN+rVV10 single point on a slab in our DFT code, with a search for lower electronic states, 2 runs (66 to 70 atoms): 117 to 143 s each on 16 vCPUs (AMD EPYC).", "optB88-vdW single point on a slab in our DFT code, with a search for lower electronic states, 2 runs (66 to 70 atoms): 36 to 62 s each on 16 vCPUs (AMD EPYC).", "RPBE single point on a slab in our DFT code, with a search for lower electronic states, 2 runs (66 to 70 atoms): 34 to 41 s each on 16 vCPUs (AMD EPYC).", "searches for saddles and their ends with a learned potential, and not DFT (70 atoms): 31 s on one shared H100.", "rev-vdW-DF2 force constants of an adsorbate by finite differences in our DFT code (70 atoms): 867 s on 16 vCPUs (Intel Xeon)."]}